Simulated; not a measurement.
{"step": "cyclo[C(CH2CH3)(SiCl3)CHCHCHCH]* → cyclo[C(CH2CH3)(SiCl2)CHCHCHCH]* + Cl*", "face": "NiSi(111)", "about": "Part of a network of reactions for the thermal atomic layer deposition of NiSi on itself. The slab was cut from the crystal at rev-vdW-DF2's lattice (a = 5.156, b = 3.364, c = 5.600 Å), and is 8.2 Å thick, with its lowest 57% of atoms held and Ni and Si outermost. In rev-vdW-DF2 it had the lowest surface energy, by only 1 to 3%, of 39 endings of 9 low-index faces that aren't polar, each in its smallest cell, at chemical potentials midway between those of the film's equilibria with its two neighbouring solids. In rev-vdW-DF2's tests of this slab with Cl, CO and an adatom, a finer k-mesh than the energies' moved an energy of adsorption by up to 0.01 eV (0.8%), a wider cell (where the site was the same) by 0.009 eV (0.7%), and more held layers by 0.03 eV (2.3%), where the percentages are of those energies' mean size.", "method": "Plane-wave PAW DFT in our DFT code. rev-vdW-DF2 made the structures and vibrations, from starts that learned potentials proposed, and r²SCAN+rVV10, optB88-vdW and RPBE are single points on those structures. optB88-vdW is close kin to rev-vdW-DF2, so their agreement shows little, and RPBE has no dispersion, so it binds large fragments too weakly. A star marks what is adsorbed. Each fragment is alone in its cell on a clean face, where a film that grows is crowded and rough. Energies are electronic, with no zero-point energy unless they say so. The slab is Ni56Si64, with its lowest 68 atoms held, in a cell of 1.54 nm² by 27.5 Å, with a dipole correction. Its k-mesh is 2×2 shifted for structures and 3×3 shifted for energies, which are extrapolated from a Gaussian smearing of 0.2 eV. Each energy had a search for lower electronic states. rev-vdW-DF2's also tested for a magnet, and the other methods have spin only where it found one. Wavenumbers are with the slab held still, so by the reduced mass the stretch of a bond to one of its atoms is too low, by up to about half where that atom is much the lighter. Reactants and products are each at their lowest found, and apart, from runs that aren't among those timed here. For a metal complex that any cycle doses, a whole silane, H2, O2, O3 and N2O, that is only among the forms in which it lands from the gas. Free molecules and solids were relaxed in rev-vdW-DF2 too, in cells and meshes of their own, and each method has one cutoff for them and the slab. Atoms count as bonded within 1.22 times the sum of their covalent radii plus 0.1 Å, and hollows of different stacking aren't told apart.", "search": "The learned potential PET-MAD began 18 scans and 40 guesses with the bonds half made, and refined the lowest, which it also tried at 24 other places. Another learned potential climbed from 32 copies of the lowest tops. DFT tried 2 of the lowest paths, and a lower one may exist. Moves between sites and conformers are taken to be faster than the step. One calculator jumped between all these structures, which is the likely cause of any warning on its trajectory's energy.", "known_errors": ["Against 15 barriers of small molecules on Ru, Rh, Ir and NiAl, derived from measurements (three are those of functionals that match molecular beams, one of them RPBE), the mean absolute error was 0.41 eV (46% of the mean size) in rev-vdW-DF2, 0.50 (55%) in r²SCAN+rVV10, 0.35 (39%) in optB88-vdW and 0.16 (18%) in RPBE. On average rev-vdW-DF2 put the 7 from the gas 0.56 eV (77%) too low, the 5 splittings on the surface 0.29 eV (31%) too low and the 3 recombinations 0.28 eV (22%) too high. In rev-vdW-DF2, 29 differences between them of over 0.2 eV (0.87 on average) were 58% off, and 86% had the right sign. So rev-vdW-DF2 missed our pass mark (0.2 eV and 25%, with differences under 50% off and 85% right in sign). RPBE met it. Trends between faces are barely tested. No measured case had a halogen, a precursor or a large ligand, or was on Mo or a silicide.", "A random 162 steps were searched again on PET-MAD alone, about three times as hard and from another seed. In rev-vdW-DF2 its top was over 0.1 eV lower (about 14% of a typical barrier) in 24, and that much higher in 11. Only 10 of the lower ones were converged saddles that lead to the products, and those were at most 0.5 eV lower.", "As a test of the program alone, VASP made r²SCAN+rVV10 single points on the same structures for 1099 steps of smaller fragments without spin. Its barriers differed from our DFT code's by a mean 0.004 eV (0.6% of their mean size), and by at most 0.03."], "outcome": "The top is a saddle that was converged on DFT's forces, with a negative curvature along its mode. DFT relaxations from its two sides gave the structures before and after it. Those could stop at 0.05 eV/Å, so either may be a shelf and no true minimum.", "top_above_the_reactants_eV": {"rev-vdW-DF2": 1.28, "r²SCAN+rVV10": 1.43, "optB88-vdW": 1.22, "RPBE": 1.4, "range": "0.21 eV, 16% of their mean size (0.21 eV without RPBE)"}, "top_above_the_free_molecule_eV": {"rev-vdW-DF2": -0.5, "r²SCAN+rVV10": -0.65, "optB88-vdW": -0.53, "RPBE": 1.33, "range": "1.98 eV, 263% of their mean size (0.15 eV without RPBE)", "signs": "differ, but only by RPBE's"}, "reaction_energy_eV": {"rev-vdW-DF2": -1.24, "r²SCAN+rVV10": -1.27, "optB88-vdW": -1.28, "RPBE": -1.24, "range": "0.04 eV, 3% of their mean size (0.04 eV without RPBE)", "signs": "agree"}, "rates": {"about": "By transition-state theory, at kT/h over the highest in free energy of the top and the two sides, with no tunnelling, diffusion or count of equivalent paths. Where two fragments meet, a constant is per site, and is to be multiplied by both coverages. The adsorbate's atoms vibrate harmonically on a rigid slab, with imaginary modes and those under 50 cm⁻¹ raised to that, which understates the entropy of what is loosely bound.", "°C": [200, 300, 400], "forward": {"rev-vdW-DF2_zero_point_change_to_the_top_eV": -0.03, "rev-vdW-DF2_prefactor_over_the_top_at_300_°C_per_s": "1.2e+13", "log10_rate_constant_per_s": {"rev-vdW-DF2": [-0.3, 2.1, 3.7], "r²SCAN+rVV10": [-2.0, 0.7, 2.6], "optB88-vdW": [0.3, 2.6, 4.2], "RPBE": [-1.6, 1.0, 2.9], "range": [2.3, 1.9, 1.6], "range_without_RPBE": [2.3, 1.9, 1.6]}}, "backward": {"rev-vdW-DF2_zero_point_change_to_the_top_eV": -0.02, "rev-vdW-DF2_prefactor_over_the_top_at_300_°C_per_s": "1.5e+12", "log10_rate_constant_per_s": {"rev-vdW-DF2": [-14.5, -9.9, -6.6], "r²SCAN+rVV10": [-16.4, -11.4, -7.9], "optB88-vdW": [-14.3, -9.7, -6.4], "RPBE": [-15.7, -10.9, -7.4], "range": [2.1, 1.7, 1.5], "range_without_RPBE": [2.1, 1.7, 1.5]}}, "from_the_gas": {"about": "Of an ideal gas that is trapped at every collision, and then either leaves or takes this step, on 15 sites a nm².", "collisions_per_site_and_s_at_10_Pa": [5400.0, 4900.0, 4500.0], "log10_chance_per_collision": {"rev-vdW-DF2": [-1.9, -2.7, -3.3], "r²SCAN+rVV10": [-0.4, -1.4, -2.1], "optB88-vdW": [-1.5, -2.4, -3.0], "RPBE": [-21.4, -18.8, -17.0], "range": [21.0, 17.4, 14.9], "range_without_RPBE": [1.5, 1.3, 1.2]}}}, "in_rev-vdW-DF2": {"apart": {"cyclo[C(CH2CH3)(SiCl3)CHCHCHCH]*": "C to 1 Si (×3); C to 1 Ni", "cyclo[C(CH2CH3)(SiCl2)CHCHCHCH]*": "Si to 1 Ni; Cl to 1 Si; C to 1 Si (×2)", "Cl*": "Cl to 1 Si"}, "along_the_path": {"before": {"eV_against_the_top_on_the_structures_mesh": -0.59, "parting_Si9–Cl10_Å": 2.06, "bonded": "C to 1 Si (×2)"}, "top": {"eV_against_the_top_on_the_structures_mesh": 0.0, "parting_Si9–Cl10_Å": 2.41, "bonded": "Cl to 1 Si; C to 1 Si (×2)"}, "after": {"eV_against_the_top_on_the_structures_mesh": -1.13, "parting_Si9–Cl10_Å": 3.41, "bonded": "Si to 1 Ni; Cl to 1 Si; C to 1 Si (×2)"}}, "at_the_top": {"bonds_to_the_slab_Å": {"Cl10–Si(s)": [2.3], "C17–Si(s)": [1.93], "C19–Si(s)": [1.95]}, "own_bonds_Å": {"C1–C5": 1.52, "C5–C8": 1.54, "C8–Si9": 1.98, "Si9–Cl10": 2.41, "Si9–Cl11": 2.07, "Si9–Cl12": 2.08, "C8–C13": 1.51, "C13–C15": 1.35, "C15–C17": 1.49, "C8–C19": 1.54, "C17–C19": 1.54}, "bader_charge_e": -1.51, "bader_charges_e": {"C1": 0.01, "C5": 0.05, "C8": -0.51, "Si9": 2.23, "Cl10": -0.67, "Cl11": -0.73, "Cl12": -0.72, "C13": -0.05, "C15": -0.02, "C17": -0.6, "C19": -0.61}, "work_function_eV": {"clean": 4.92, "with_it": 4.51}, "largest_move_of_a_slab_atom_Å": 0.32, "wavenumbers_cm-1": "95i 40 56 71 78 114 116 121 135 165 171 178 193 204 240 249 286 337 362 364 427 466 527 564 582 701 744 771 789 823 918 947 967 976 1009 1042 1049 1070 1088 1124 1137 1172 1258 1291 1304 1321 1364 1414 1428 1436 1544 2770 2803 2906 2917 2961 2982 3002 3080 3101", "structure_Å": "C1 0.00 0.00 3.14; H2 -0.23 -0.19 2.08; H3 -0.91 -0.23 3.72; H4 0.20 1.08 3.24; C5 1.17 -0.84 3.62; H6 1.31 -0.69 4.70; H7 0.94 -1.92 3.49; C8 2.53 -0.62 2.93; Si9 3.06 1.28 2.94; Cl10 2.69 3.51 2.11; Cl11 5.13 1.36 2.78; Cl12 2.59 1.92 4.87; C13 3.64 -1.28 3.71; H14 3.90 -0.98 4.73; C15 4.19 -2.32 3.05; H16 4.97 -2.98 3.45; C17 3.51 -2.55 1.74; H18 2.81 -3.41 1.85; C19 2.75 -1.22 1.52; H20 3.53 -0.57 1.07; Si(s) 3.14 3.11 -0.11; Si(s) 4.33 -2.92 0.03; Si(s) 1.53 -1.22 0.01"}}, "notes": ["cyclo[C(CH2CH3)(SiCl3)CHCHCHCH]* is taken as it lands from the gas, with no full bond from its Si to the slab. A form with one may be much lower, and may be the one in which it lands on another face.", "Whatever has over nine atoms other than H is in a wider cell than the rest. Each energy is taken against its own cell's clean slab."], "run_times": ["a search for a fragment's poses with the learned potential PET-MAD (140 atoms): 1,430 s on 16 vCPUs (AMD EPYC).", "a search for a step's saddles with the learned potential PET-MAD (140 atoms): 3,435 s on 16 vCPUs (AMD EPYC).", "rev-vdW-DF2 search for a saddle and its ends in our DFT code, with the learned potential PET-MAD choosing the steps (140 atoms): 1,781 s on 16 vCPUs (AMD EPYC).", "rev-vdW-DF2 relaxation of a slab in our DFT code (120 atoms): 55 s on 16 vCPUs (AMD EPYC).", "rev-vdW-DF2 single point on a slab in our DFT code, with a search for lower electronic states, 3 runs (120 to 140 atoms): 36 to 932 s each on 16 vCPUs (AMD EPYC).", "r²SCAN+rVV10 single point on a slab in our DFT code, with a search for lower electronic states, 2 runs (120 to 140 atoms): 214 to 476 s each on 16 vCPUs (AMD EPYC).", "optB88-vdW single point on a slab in our DFT code, with a search for lower electronic states, 2 runs (120 to 140 atoms): 69 to 138 s each on 16 vCPUs (AMD EPYC).", "RPBE single point on a slab in our DFT code, with a search for lower electronic states, 2 runs (120 to 140 atoms): 54 to 103 s each on 16 vCPUs (AMD EPYC).", "searches for saddles and their ends with a learned potential, and not DFT (140 atoms): 11 s on one shared H100.", "rev-vdW-DF2 force constants of an adsorbate by finite differences in our DFT code, 4 runs (140 atoms): 1,031 to 2,089 s each on 16 vCPUs (AMD EPYC, Intel Xeon)."]}